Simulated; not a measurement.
{"formula": "Ba2La(CO3)3F", "space_group": "P2_1/m", "property": "Bader charges", "method": {"name": "r²SCAN, with Bader's analysis of the density", "program": "our DFT code", "known_error": "In our tests on over 100 crystals, our DFT code's and VASP's mean charges of an element differed by 0.01 e in the median, and by about 0.3 e at most, in perchlorates, where our DFT code's match a calculation with all the electrons."}, "notes": ["A Bader charge is not an oxidation state: in a salt it's usually smaller, and in an alloy it also counts how the atoms share the space.", "Our own script averages the atoms' charges, and gives any maximum of the density on a bond between two like atoms of a non-metal or metalloid to those atoms.", "The remaining notes are on the crystal's structure and ground state.", "The gap in r²SCAN is typically 20 to 30% too narrow, by our tests."], "values": {"mean_charges_e": {"Ba": 1.7, "La": 2.31, "C": 2.35, "O": -1.32, "F": -0.83}, "mean_basin_volumes_Å3": {"Ba": 23.5, "La": 17.5, "C": 3.2, "O": 14.4, "F": 14.8}}, "structure": {"cell": {"a": 6.656, "b": 5.118, "c": 13.144, "beta": 102.62}, "sites": [["Ba", "2e", 0.2152, 0.25, 0.4251], ["Ba", "2e", 0.2742, 0.25, 0.0835], ["La", "2e", 0.2262, 0.25, 0.7384], ["C", "2e", 0.6681, 0.25, 0.372], ["C", "2e", 0.7459, 0.25, 0.0718], ["C", "2e", 0.7856, 0.25, 0.7734], ["O", "2e", 0.611, 0.25, 0.799], ["O", "2e", 0.8084, 0.25, 0.3172], ["O", "2e", 0.8664, 0.25, 0.0086], ["O", "4f", 0.122, 0.5338, 0.2375], ["O", "4f", 0.3216, 0.5322, 0.8989], ["O", "4f", 0.4016, 0.5309, 0.6039], ["F", "2e", 0.9813, 0.25, 0.5711]], "relaxed_in": "r²SCAN", "starting_structure": "a calculated one from the Materials Project"}, "ground_state": {"method": "r²SCAN", "program": "our DFT code", "energy_above_hull_meV_per_atom": 0, "magnetic_order": "none"}, "run_times": {"this_property": ["Our DFT code, r²SCAN single point with Bader charges (32 atoms, 100 k-points): 24 s on 16 vCPUs (Intel Xeon)."]}}